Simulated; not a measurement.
{"formula": "Al2SbAs", "space_group": "I-42d", "property": "refractive index and optical absorption", "method": {"name": "r²SCAN+rVV10 by independent particles, moved to HSE06's gap, without excitons, local fields, phonons or spin–orbit coupling", "program": "dft", "known_error": "In our tests on 54 crystals with direct gaps over 1.2 eV, it missed the refractive index measured below the gap by 3% on average, while Abbe numbers were about a quarter too high, and absorption near the edge was often only half the measured."}, "notes": ["If p, d or f levels of Sb form a band edge, spin–orbit coupling mixes them, which can brighten a weak or forbidden transition, though not one that parity forbids.", "The onsets share the error of HSE06's gap. In our tests on 150 semiconductors to which it gave 1 to 4 eV, HSE06 missed the measured gap by 0.3 eV on average, and was up to about 1 eV too narrow in ionic ones.", "The remaining notes are on the crystal's structure and ground state.", "The gap in r²SCAN+rVV10 is typically 20 to 30% too narrow, by our tests.", "With spin–orbit coupling a gap in r²SCAN+rVV10 is usually too narrow, so it needn't be nearer the real one than the gap without."], "caution": "Some of these results are doubtful; see the notes after them.", "structure": {"cell": {"a": 5.915, "c": 11.782}, "sites": [["Al", "8d", 0.2764, 0.25, 0.125], ["Sb", "4a", 0, 0, 0], ["As", "4b", 0, 0, 0.5]], "relaxed_in": "r²SCAN+rVV10", "starting_structure": "a calculated one from the Alexandria database"}, "values": {"refractive_index_at_long_wavelengths": 3.02, "electronic_permittivity": 9.12, "refractive_index_at_589_nm": 3.39, "birefringence_at_long_wavelengths": 0.005, "birefringence_at_589_nm": 0.004, "abbe_number": null, "onset_of_direct_absorption_at_1_per_μm_eV": 2.64, "onset_above_band_gap_eV": 0.81, "onset_of_direct_absorption_at_10_per_μm_eV": 3.07, "direct_absorption_at_589_nm_per_μm": 0, "efficiency_of_an_ideal_solar_cell_0.5_μm_thick_by_direct_absorption_percent": 6.5}, "ground_state": {"method": "r²SCAN+rVV10", "program": "dft", "energy_above_hull_meV_per_atom": 19, "magnetic_order": "none"}, "notes_on_the_results": {"notes": ["Every transition is moved up by 0.31 eV, which makes the least direct gap 1.83 eV, as in HSE06. That is also its band gap.", "The transition across r²SCAN+rVV10's least direct gap, at Γ, is forbidden or nearly so: its Kane energy 2|p|²/m is under 0.01 eV. The first transition at that point whose mean Kane energy is 1 eV or more lies 0.74 eV higher.", "Direct absorption that is under 1 per μm, but can still matter in a thick piece, begins at the least direct gap of 1.83 eV.", "The polarisations' onsets lie close together: their spread, from where one reaches 1 per μm to where all do, is 0.05 eV.", "Up to 9 eV, the mean ε₂, smoothed, has a peak of 30 at 4.4 eV.", "The mean index rises by 0.3978 from 656 to 486 nm, for an Abbe number of 6.0, which doesn't count, since the crystal absorbs at or near those wavelengths.", "Sunlight (AM1.5G) offers 18.9 mA/cm² above the band gap of 1.83 eV, of which a film 500 nm thick on a mirror, with no reflection at its front, absorbs 4.8. With only the radiative loss of a perfect absorber with that gap, a film's efficiency would be 6.5%.", "Spin–orbit coupling, which is left out, narrows the least direct gap by 0.15 eV, and may move the onsets by as much."]}, "run_times": {"this_property": ["HSE06 single point with band energies (8 atoms, 75 k-points, bands at 2 k-points): 51 s on 16 vCPUs (Intel Xeon).", "r²SCAN+rVV10 single point with independent-particle optics, 2 runs (8 atoms, 75 k-points): 16 s (1 k-point for the optics, 15 empty bands) and 48 s (38 empty bands) on 4 vCPUs (AMD EPYC).", "Together these used 18 vCPU-minutes."]}}